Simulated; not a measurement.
{"formula": "Pt9AuSn2", "space_group": "P4/mmm", "property": "electric field gradients and quadrupole couplings", "method": {"name": "r²SCAN", "program": "dft", "known_error": "In our tests on 74 crystals, 83 quadrupole couplings of various elements lay typically 10% from the measured ones, and within 25% four times in five, though small ones can be far off."}, "notes": ["Spin–orbit coupling is left out, which can move the gradients at and beside Pt, Au and Sn. In our tests it moved some heavy elements' by next to nothing, and Bi's in Bi₂Se₃ by over half."], "caution": "Some of these results are doubtful; see the notes after them.", "values": {"sites": null}, "structure": {"cell": {"a": 3.996, "c": 12.125}, "sites": [["Pt", "1a", 0, 0, 0], ["Pt", "2e", 0, 0.5, 0.5], ["Pt", "2g", 0, 0, 0.3358], ["Pt", "4i", 0, 0.5, 0.1677], ["Au", "1c", 0.5, 0.5, 0], ["Sn", "2h", 0.5, 0.5, 0.3278]], "relaxed_in": "r²SCAN", "starting_structure": "a calculated one from the Alexandria database"}, "ground_state": {"method": "r²SCAN", "program": "dft", "energy_above_hull_meV_per_atom": 33, "magnetic_order": "none"}, "notes_on_the_results": {"notes": ["The gradients are for atoms at rest. Vzz is the tensor's principal value of largest size, in 10²¹ V/m², and η its asymmetry. C_Q is the size of eQVzz/h, for ¹⁹⁷Au, which has spin 3/2 and Q = +547 mb (Stone, IAEA, INDC(NDS)-0833, 2021). A site's number counts its element's sites in the structure's order. None is given as a value, since a gradient at Au didn't settle.", "The gradient at Au didn't settle, since its Vzz of about +1.28 changes by 0.45 on a coarser mesh of k-points.", "Vzz at other sites: Pt1 +1.75, Pt2 −16.0, Pt3 −16.9, Pt4 −7.24, Sn −1.14. Vzz at Pt1 is unsure, since it changes much with the k-points.", "At another element's site that isn't called unsure, a coarser mesh of k-points may change the gradient by up to a quarter, or by 0.04 × 10²¹ V/m² where it is small."]}, "run_times": {"this_property": ["r²SCAN single point with electric field gradients (12 atoms, 968 k-points, 800 eV cutoff): 36 s on 16 vCPUs (AMD EPYC).", "r²SCAN single point with electric field gradients (12 atoms, 486 k-points, 800 eV cutoff): 47 s on 4 vCPUs (AMD EPYC).", "Together these used 13 vCPU-minutes."]}}